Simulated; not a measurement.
{"formula": "LiAg2UCl8", "space_group": "P2/m", "property": "magnetic ground state among collinear orders", "method": {"name": "r²SCAN+rVV10", "program": "dft", "known_error": "On compounds of Ce, Yb and the actinides in our tests, it told rightly whether a magnet has a net moment or is an antiferromagnet in 29 of 41, and gave moments to 30 of 43 that have no magnetic order. Its competing phases and elements may have used any of our builds. Put on one zero, their energies agreed within 0.13 meV per atom in nine of ten, but about one magnetic run in fifty ended in another state."}, "notes": ["The moments are spins alone, and a site's is that within a sphere whose radius is about 0.4 of its atom's shortest bond.", "A label such as Cl3 counts that element's sites, in the structure's order.", "The values with spin–orbit coupling rest on a further run, with no atom moved and the spins started along c. All the others leave it out. A small change in an actinide's spin doesn't show that the coupling matters little.", "A partly filled 5f shell has several states in r²SCAN, and a calculation can end in one that is up to 0.1 eV per atom above the lowest, with another gap and another ranking of the magnetic orders. In our tests against measurement, r²SCAN bound uranium's fluorides and chlorides too strongly, by 0.06 to 0.24 eV per atom, and most at its highest valences.", "The moments on uranium are the spins alone, without the orbital moment, which opposes the spin and is usually as large or larger. The real moments on uranium, and their order, may be quite different, or they may vanish.", "r²SCAN puts the filled 5f levels of uranium too high and the empty ones too low, so the real gap may be much wider than r²SCAN's, as it was by 1.5 to 2 eV in our tests of three dioxides.", "With spin–orbit coupling a gap in r²SCAN+rVV10 is usually too narrow, so it needn't be nearer the real one than the gap without."], "caution": "Some of these results are doubtful; see the notes after them.", "values": {"magnetic_order": "antiferromagnetic", "kind_of_order_is_decided_in_this_method": true, "net_moment_μB_per_formula_unit": 0.0, "site_moments_μB": {"U": [1.14, -1.14], "Cl3": [0.04, -0.04], "Cl2": [0.03, -0.03]}, "with_spin_orbit": {"sizes_of_spin_moments_μB": {"U": 1.04}}, "without_it_on_the_same_k_points": {"sizes_of_spin_moments_μB": {"U": 1.14}}, "list_of_orders": [{"order": "the ground state's order (spins opposed in none of the U–U pairs at 6.01 Å, all at 6.34 Å and all at 7.80 Å)", "energy_meV_per_magnetic_atom": -1.0}, {"order": "spins opposed in none of the U–U pairs at 6.01 Å, all at 6.34 Å and none at 7.80 Å", "energy_meV_per_magnetic_atom": -1.0}, {"order": "spins opposed in all of the U–U pairs at 6.01 Å, none at 6.34 Å and all at 7.80 Å", "energy_meV_per_magnetic_atom": -1.0}, {"order": "spins opposed in all of the U–U pairs at 6.01 Å, none at 6.34 Å and none at 7.80 Å", "energy_meV_per_magnetic_atom": -0.9}, {"order": "parallel spins", "energy_meV_per_magnetic_atom": 0}]}, "structure": {"cell": {"a": 6.005, "b": 7.797, "c": 6.34, "beta": 93.94}, "sites": [["Li", "1a", 0, 0, 0], ["Ag", "2l", 0.5, 0.2225, 0.5], ["U", "1b", 0, 0.5, 0], ["Cl", "2m", 0.2418, 0, 0.3102], ["Cl", "2n", 0.2599, 0.5, 0.3361], ["Cl", "4o", 0.2338, 0.2671, 0.8451]], "relaxed_in": "r²SCAN+rVV10", "starting_structure": "a calculated one from the Alexandria database"}, "ground_state": {"method": "r²SCAN+rVV10", "program": "dft", "energy_above_hull_meV_per_atom": 57}, "notes_on_the_results": {"notes": ["By their coarse meshes of k-points, the list's energies can be several meV off.", "The crystal's relaxation began in space group P-1 with 12 atoms in the primitive cell, and ended within 0.03 Å of the higher symmetry of space group P2/m.", "The crystal's strongest bonds, judged by their lengths, formed layers before its relaxation, and now form a three-dimensional network.", "Spins are parallel out to 6.00 Å, and opposed in all of the U–U pairs at 6.34 Å and in all at 7.80 Å. The spins form alternating (011) layers, 4.9 Å apart. With its spins parallel, the net moment is 1.00 μB per formula unit, which counts the spin outside the spheres too.", "This is the lowest state found from 13 collinear starts. The list's distances and energies, per U, are from rougher runs with fewer k-points, on the structure relaxed from parallel spins. With the two compared states relaxed and with the full k-points, this state lies 1.0 meV per U below parallel spins. The list leaves out further states, from −0.1 up."]}}